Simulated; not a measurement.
{"formula": "K3OBr", "space_group": "Pm-3m", "property": "electronic permittivity and Born charges", "method": {"name": "HSE06 perturbation theory, with the ions held, on the structure from r²SCAN+rVV10", "program": "dft", "known_error": "In our tests of HSE06 on 19 crystals without moments, the electronic permittivity was typically 2% from the measured one, and at worst 35% too low."}, "notes": ["The indices and the reflectance, at normal incidence, hold well below the gap and above the vibrations, and the polarisability is by Clausius and Mossotti's relation.", "Tensors have x along a and y in the plane of a and b, and a Born tensor is that of the atom at its site's listed position, with a row for each direction of the field.", "The structure's stability wasn't tested in HSE06.", "The remaining notes are on the crystal's structure and ground state.", "The gap in r²SCAN+rVV10 is typically 20 to 30% too narrow, by our tests."], "caution": "Some of these results are doubtful; see the notes after them.", "values": {"electronic_permittivity": 2.59, "refractive_index": 1.61, "principal_refractive_indices": [1.611, 1.611, 1.611], "birefringence": 0.0, "reflectance_below_the_gap": 0.055, "electronic_polarisability_Å3_per_formula_unit": 11.3, "electronic_permittivity_tensor": [[2.59, 0, 0], [0, 2.59, 0], [0, 0, 2.59]], "born_charges_e": [{"site": "K", "mean": 1.13, "tensor": [[1.24, 0, 0], [0, 1.08, 0], [0, 0, 1.08]]}, {"site": "O", "mean": -2.23}, {"site": "Br", "mean": -1.17}]}, "structure": {"cell": {"a": 5.149}, "sites": [["K", "3c", 0, 0.5, 0.5], ["O", "1b", 0.5, 0.5, 0.5], ["Br", "1a", 0, 0, 0]], "relaxed_in": "r²SCAN+rVV10", "starting_structure": "a calculated one from the Materials Project"}, "ground_state": {"method": "r²SCAN+rVV10", "program": "dft", "energy_above_hull_meV_per_atom": 3, "magnetic_order": "none"}, "notes_on_the_results": {"notes": ["Where the gap without exact exchange is narrow or closed, as it is here, HSE06's electronic permittivity can be far off."]}, "run_times": {"this_property": ["HSE06 single point (5 atoms, 54 k-points): 10 s on 16 vCPUs (AMD EPYC).", "HSE06 DFPT permittivity and Born charges with their ground state (5 atoms, 54 k-points, further k-points of its own for the field's response): 19 s on 16 vCPUs (AMD EPYC).", "Together these used 7.7 vCPU-minutes."]}}